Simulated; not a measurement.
{"series": "Au in the voids of amorphous W–N", "what_changes": "the share of N", "about": "These values are gathered from the members' own records, and the series may have further members that aren't given here. A pair of members is compared in the methods that have both. The methods disagree on it if two put it in opposite orders, each by more than any stated margin, and it's otherwise too close to tell if one is within that margin. Signs are counted likewise. A percentage is null where the mean size is within the margin. Agreement between methods doesn't show that they're right.", "quantities": [{"quantity": "the mean solution energy of an extra atom that was put into a void, against its element, in eV", "methods_and_checks": ["Plane-wave PAW DFT, on paths that a learned potential proposed, in cells of 100 to 120 atoms that learned potentials quenched. The other methods are single points on them, and PBEsol's and RPBE's are scaled to their own volumes. This missed its check. It rests on three loose measurements of Cu's activation energy, with a mark of 25% on average. The last probably includes the energy of solution, and our mean top over the element is 58% under it. We found no value that we could use for amorphous Ta–N, Ta–Si–N, Ti–Si–N, W–N or a carbide. In 32 scored cases in metallic glasses the same barrier was on average 53% off, and too low in all. So these single hops' barriers and rates shouldn't be taken for those of long-range diffusion. No solution energy was checked. Sites differ, so in nitrides and carbides a case's mean solution energy has a standard error of about 0.24 eV (34% of its typical size), and its mean barrier one of 0.23 eV (18%). In other hosts those are 0.16 eV (26%) and 0.18 eV (16%)."], "members": [{"member": "amorphous W₄N", "note": "In 1 of 6 places it took a host atom's site. Its record has doubts on 1 of 6 places.", "PBEsol": 1.08, "RPBE": 1.27}, {"member": "amorphous W₂N", "note": "In 2 of 6 places it took a host atom's site. Its record has doubts on 3 of 6 places.", "r²SCAN": 0.23, "PBEsol": 0.02, "RPBE": 0.37}, {"member": "amorphous WN", "note": "Its record has doubts on 2 of 6 places.", "PBEsol": 1.06, "RPBE": 1.52}]}, {"quantity": "the mean barrier of the lowest single hop that was found from where it came to rest, in eV", "methods_and_checks": ["Plane-wave PAW DFT, on paths that a learned potential proposed, in cells of 100 to 120 atoms that learned potentials quenched. The other methods are single points on them, and PBEsol's and RPBE's are scaled to their own volumes. This missed its check. It rests on three loose measurements of Cu's activation energy, with a mark of 25% on average. The last probably includes the energy of solution, and our mean top over the element is 58% under it. We found no value that we could use for amorphous Ta–N, Ta–Si–N, Ti–Si–N, W–N or a carbide. In 32 scored cases in metallic glasses the same barrier was on average 53% off, and too low in all. So these single hops' barriers and rates shouldn't be taken for those of long-range diffusion. No solution energy was checked. Sites differ, so in nitrides and carbides a case's mean solution energy has a standard error of about 0.24 eV (34% of its typical size), and its mean barrier one of 0.23 eV (18%). In other hosts those are 0.16 eV (26%) and 0.18 eV (16%)."], "members": [{"member": "amorphous W₄N", "note": "In 1 of 6 places it took a host atom's site. Its record has doubts on 1 of 6 places.", "r²SCAN": 2.1, "PBEsol": 2.05, "RPBE": 1.98}, {"member": "amorphous W₂N", "note": "In 2 of 6 places it took a host atom's site. Its record has doubts on 3 of 6 places.", "r²SCAN": 2.24, "PBEsol": 2.15, "RPBE": 2.06}, {"member": "amorphous WN", "note": "Its record has doubts on 2 of 6 places.", "r²SCAN": 1.7, "PBEsol": 1.82, "RPBE": 1.62}], "agreement": {"margin": 0.05, "all methods": {"on_each_member's_sign": {"agree": 3, "disagree": 0}, "on_each_pair's_order": {"agree": 3, "disagree": 0}}, "PBEsol against r²SCAN": {"on_each_member's_sign": {"agree": 3, "disagree": 0}, "on_each_pair's_order": {"agree": 3, "disagree": 0}, "mean_difference": -0.00667, "mean_absolute_difference_as_percent_of_the_mean_size": 4.3, "mean_absolute_difference_in_changes_between_members_as_percent_of_their_mean_size": 38.9}, "RPBE against r²SCAN": {"on_each_member's_sign": {"agree": 3, "disagree": 0}, "on_each_pair's_order": {"agree": 3, "disagree": 0}, "mean_difference": -0.127, "mean_absolute_difference_as_percent_of_the_mean_size": 6.3, "mean_absolute_difference_in_changes_between_members_as_percent_of_their_mean_size": 18.5}}}, {"quantity": "the mean energy at that hop's top, against the guest's element, in eV", "methods_and_checks": ["Plane-wave PAW DFT, on paths that a learned potential proposed, in cells of 100 to 120 atoms that learned potentials quenched. The other methods are single points on them, and PBEsol's and RPBE's are scaled to their own volumes. This missed its check. It rests on three loose measurements of Cu's activation energy, with a mark of 25% on average. The last probably includes the energy of solution, and our mean top over the element is 58% under it. We found no value that we could use for amorphous Ta–N, Ta–Si–N, Ti–Si–N, W–N or a carbide. In 32 scored cases in metallic glasses the same barrier was on average 53% off, and too low in all. So these single hops' barriers and rates shouldn't be taken for those of long-range diffusion. No solution energy was checked. Sites differ, so in nitrides and carbides a case's mean solution energy has a standard error of about 0.24 eV (34% of its typical size), and its mean barrier one of 0.23 eV (18%). In other hosts those are 0.16 eV (26%) and 0.18 eV (16%)."], "members": [{"member": "amorphous W₄N", "note": "In 1 of 6 places it took a host atom's site. Its record has doubts on 1 of 6 places.", "r²SCAN": 3.44, "PBEsol": 3.13, "RPBE": 3.25}, {"member": "amorphous W₂N", "note": "In 2 of 6 places it took a host atom's site. Its record has doubts on 3 of 6 places.", "r²SCAN": 2.48, "PBEsol": 2.18, "RPBE": 2.43}, {"member": "amorphous WN", "note": "Its record has doubts on 2 of 6 places.", "r²SCAN": 3.07, "PBEsol": 2.88, "RPBE": 3.14}], "agreement": {"margin": 0.05, "all methods": {"on_each_member's_sign": {"agree": 3, "disagree": 0}, "on_each_pair's_order": {"agree": 3, "disagree": 0}}, "PBEsol against r²SCAN": {"on_each_member's_sign": {"agree": 3, "disagree": 0}, "on_each_pair's_order": {"agree": 3, "disagree": 0}, "mean_difference": -0.267, "mean_absolute_difference_as_percent_of_the_mean_size": 8.9, "mean_absolute_difference_in_changes_between_members_as_percent_of_their_mean_size": 12.5}, "RPBE against r²SCAN": {"on_each_member's_sign": {"agree": 3, "disagree": 0}, "on_each_pair's_order": {"agree": 3, "disagree": 0}, "mean_difference": -0.0567, "mean_absolute_difference_as_percent_of_the_mean_size": 3.4, "mean_absolute_difference_in_changes_between_members_as_percent_of_their_mean_size": 27.1}}}]}